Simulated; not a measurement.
{"formula": "Ba3InGa", "space_group": "C2/m", "property": "magnetic ground state among collinear orders", "method": {"name": "r²SCAN", "program": "dft", "known_error": "On metals with no moment on V to Ni or in an f shell in our tests, it told rightly whether a magnet has a net moment or is an antiferromagnet in 4 of 7, gave moments to 7 of 18 that have no magnetic order, and made weak magnets' moments several times too large. Its competing phases and elements may have used any of our builds. Put on one zero, their energies agreed within 0.13 meV per atom in nine of ten, but about one magnetic run in fifty ended in another state."}, "notes": ["The moments are spins alone, and a site's is that within a sphere whose radius is about 0.4 of its atom's shortest bond."], "caution": "Some of these results are doubtful; see the notes after them.", "values": {"magnetic_order": "ferromagnetic", "kind_of_order_is_decided_in_this_method": false, "net_moment_μB_per_formula_unit": 0.16, "magnetisation_T": 0.009, "site_moments_μB": {"Ga": 0.08}, "spin_polarisation_at_fermi_level_percent": -28, "list_of_orders": [{"order": "parallel spins", "energy_meV_per_magnetic_atom": 0}, {"order": "no moments", "energy_meV_per_magnetic_atom": 65}]}, "structure": {"cell": {"a": 18.644, "b": 4.601, "c": 10.051, "beta": 90.17}, "sites": [["Ba", "4i", 0.0564, 0, 0.3155], ["Ba", "4i", 0.2337, 0, 0.6936], ["Ba", "4i", 0.3959, 0, 0.0534], ["In", "4i", 0.4118, 0, 0.4199], ["Ga", "4i", 0.221, 0, 0.0574]], "relaxed_in": "r²SCAN", "starting_structure": "a calculated one from the Alexandria database"}, "ground_state": {"method": "r²SCAN", "program": "dft", "energy_above_hull_meV_per_atom": 72}, "notes_on_the_results": {"notes": ["By their coarse meshes of k-points, the list's energies can be several meV off.", "The polarisation is averaged over about 0.1 eV, and is negative since it favours the minority spin.", "The magnetic order is undecided, since no order with opposed spins was tried. The values are for parallel spins. DFT often gives a metal weak moments that the real one lacks, so this one's may not be real.", "This is the lowest state found from two collinear starts. The list's distances and energies, per Ga, are from rougher runs with fewer k-points, on the structure relaxed from parallel spins. With the two compared states relaxed and with the full k-points, the best other state lies 57 meV per Ga higher."]}}